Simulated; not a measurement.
{"formula": "CoIrPt", "space_group": "I4mm", "property": "Mössbauer parameters", "of": {"nucleus": "193Ir"}, "method": {"name": "r²SCAN", "program": "dft", "known_error": "These runs use the DFT code's usual PAW data, as the ground state did."}, "notes": ["The hyperfine field rests on the calculated magnetic order, leaves out its orbital and dipolar parts, which can be as large, and isn't given as a value. It has hardly been tested at this nucleus, and may be several times off.", "Spin–orbit coupling is left out, which can move the gradients at and beside Ir and Pt. In our tests it moved some heavy elements' by next to nothing, and Bi's in Bi₂Se₃ by over half.", "The gradients are those of the magnetic state, whose order, uneven filling of the orbitals or slight distortion can give a site a gradient or an asymmetry that the structure's symmetry forbids.", "The remaining notes are on the crystal's structure and ground state.", "r²SCAN puts the magnetic metals Cr, Fe and Co too low in energy beside many of their compounds, so one that has been made can seem unstable, most of all where that element is among its competing phases.", "r²SCAN can give a metal moments that are too large, or that the real one lacks, and can choose the wrong order."], "values": {"sites": {"Ir": {"isomer_shift_mm_per_s": 0.15, "quadrupole_splitting_mm_per_s": 0.7, "Vzz_1e21_V_per_m2": 4.57, "asymmetry": 0, "Vzz_axis": "along c", "contact_hyperfine_field_T": null}}}, "structure": {"cell": {"a": 2.699, "c": 11.178}, "sites": [["Co", "2a", 0, 0, 0], ["Ir", "2a", 0, 0, 0.3465], ["Pt", "2a", 0, 0, 0.665]], "relaxed_in": "r²SCAN", "starting_structure": "a calculated one from the Alexandria database"}, "ground_state": {"method": "r²SCAN", "program": "dft", "energy_above_hull_meV_per_atom": 103, "magnetic_order": "antiferromagnetic"}, "notes_on_the_results": {"notes": ["The parameters are for atoms at rest. Velocities are for the γ ray of 73 keV. The splitting has the sign of eQVzz, for the ground level's tabulated quadrupole moment Q of +751 mb (Stone, IAEA, INDC(NDS)-0833, 2021).", "At Ir the calculation gives a contact hyperfine field of size 63.9 T.", "By Löwdin's projections in the DFT code, Ir's d orbitals hold 7.99 electrons, and dxy + dx²−y² − (dxz + dyz)/2 − dz² is −0.06, with z along the axis of Vzz. These counts move charge from anions to cations, so they compare only between sites with like neighbours, and to about 0.03 electron. A positive imbalance makes Vzz more positive, but uneven p orbitals, which aren't counted, often outweigh it.", "The isomer shift is against Ir metal, from the density at the nucleus by a straight line that is fitted to the measured shifts of 7 sites. So few sites make the known error itself unsure, and five of them are complex ions, which we calculated in salts of our own choice."]}, "run_times": {"this_property": ["r²SCAN single point with electric field gradients (6 atoms, 4,500 k-points, spin-polarised): 5.7 min on 4 vCPUs (Intel Xeon).", "r²SCAN single point with electric field gradients on a coarser k-mesh as a check (6 atoms, 2,312 k-points, spin-polarised): 89 s on 4 vCPUs (Intel Xeon).", "r²SCAN single point (6 atoms, 2,700 k-points, spin-polarised): 42 s on 16 vCPUs (AMD EPYC).", "Together these used 40 vCPU-minutes."]}}